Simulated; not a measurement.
{"series": "exchange with a surface group, as the crystal changes (reaction: AsH₂C(CH₃)₃(g) + CH₃* → AsHC(CH₃)₃* + CH₄(g); face: (111)A-2×2; cover of the other sites: none; other atom's group: H)", "what_changes": "the crystal", "about": "These values are gathered from the members' own records, and the series may have further members that aren't given here. A pair of members is compared in the methods that have both. The methods disagree on it if two put it in opposite orders, each by more than any stated margin, and it's otherwise too close to tell if one is within that margin. Signs are counted likewise. A percentage is null where the mean size is within the margin. Agreement between methods doesn't show that they're right.", "quantities": [{"quantity": "the barrier from the lowest earlier minimum on the surface to the saddle, in eV", "methods_and_checks": ["Plane-wave PAW DFT on slabs in the DFT code, with no zero-point terms. A learned potential proposed the structures, r²SCAN+rVV10 converged them, and any other method is a single point on those. This sort of step hasn't been checked against measurements. Where 17 of our saddles' energies from the gas were set against experiments, mostly for small molecules on silicon and metals, r²SCAN+rVV10 was off by 0.38 eV on average (70% of their mean size), and too low in 16. On the same structures the error was 0.30 eV (55%) in rev-vdW-DF2, 0.28 eV (51%) in RPBE. RPBE has no dispersion term, so can put a state that dispersion binds, as it does a large adsorbed molecule, far too high. The methods' agreement is therefore also counted without it."], "members": [{"member": "GaAs, at a surface Ga atom", "r²SCAN+rVV10": 1.11, "HSE06-D3(BJ)": 1.15, "rev-vdW-DF2": 1.08, "RPBE": 1.18, "ωB97M-V": 1.36}, {"member": "InP, at a surface In atom", "r²SCAN+rVV10": 0.9, "HSE06-D3(BJ)": 0.95, "rev-vdW-DF2": 0.9, "RPBE": 1.04, "ωB97M-V": 1.16}], "agreement": {"margin": 0.03, "all methods but RPBE": {"on_each_member's_sign": {"agree": 2, "disagree": 0}, "on_each_pair's_order": {"agree": 1, "disagree": 0}}, "all methods": {"on_each_member's_sign": {"agree": 2, "disagree": 0}, "on_each_pair's_order": {"agree": 1, "disagree": 0}}, "HSE06-D3(BJ) against r²SCAN+rVV10": {"on_each_member's_sign": {"agree": 2, "disagree": 0}, "on_each_pair's_order": {"agree": 1, "disagree": 0}, "mean_difference": 0.045, "mean_absolute_difference_as_percent_of_the_mean_size": 4.5, "mean_absolute_difference_in_changes_between_members_as_percent_of_their_mean_size": 4.8}, "rev-vdW-DF2 against r²SCAN+rVV10": {"on_each_member's_sign": {"agree": 2, "disagree": 0}, "on_each_pair's_order": {"agree": 1, "disagree": 0}, "mean_difference": -0.015, "mean_absolute_difference_as_percent_of_the_mean_size": 1.5, "mean_absolute_difference_in_changes_between_members_as_percent_of_their_mean_size": 14.3}, "ωB97M-V against r²SCAN+rVV10": {"on_each_member's_sign": {"agree": 2, "disagree": 0}, "on_each_pair's_order": {"agree": 1, "disagree": 0}, "mean_difference": 0.255, "mean_absolute_difference_as_percent_of_the_mean_size": 25.4, "mean_absolute_difference_in_changes_between_members_as_percent_of_their_mean_size": 4.8}, "RPBE against r²SCAN+rVV10": {"on_each_member's_sign": {"agree": 2, "disagree": 0}, "on_each_pair's_order": {"agree": 1, "disagree": 0}, "mean_difference": 0.105, "mean_absolute_difference_as_percent_of_the_mean_size": 10.4, "mean_absolute_difference_in_changes_between_members_as_percent_of_their_mean_size": 33.3}}}, {"quantity": "the largest rise on the whole way from the reactants to the products, any desorption included, in eV", "methods_and_checks": ["Plane-wave PAW DFT on slabs in the DFT code, with no zero-point terms. A learned potential proposed the structures, r²SCAN+rVV10 converged them, and any other method is a single point on those. This sort of step hasn't been checked against measurements. Where 17 of our saddles' energies from the gas were set against experiments, mostly for small molecules on silicon and metals, r²SCAN+rVV10 was off by 0.38 eV on average (70% of their mean size), and too low in 16. On the same structures the error was 0.30 eV (55%) in rev-vdW-DF2, 0.28 eV (51%) in RPBE. RPBE has no dispersion term, so can put a state that dispersion binds, as it does a large adsorbed molecule, far too high. The methods' agreement is therefore also counted without it."], "members": [{"member": "GaAs, at a surface Ga atom", "r²SCAN+rVV10": 1.11, "HSE06-D3(BJ)": 1.15, "rev-vdW-DF2": 1.08, "RPBE": 1.18, "ωB97M-V": 1.36}, {"member": "InP, at a surface In atom", "r²SCAN+rVV10": 0.9, "HSE06-D3(BJ)": 0.95, "rev-vdW-DF2": 0.9, "RPBE": 1.04, "ωB97M-V": 1.16}], "agreement": {"margin": 0.03, "all methods but RPBE": {"on_each_member's_sign": {"agree": 2, "disagree": 0}, "on_each_pair's_order": {"agree": 1, "disagree": 0}}, "all methods": {"on_each_member's_sign": {"agree": 2, "disagree": 0}, "on_each_pair's_order": {"agree": 1, "disagree": 0}}, "HSE06-D3(BJ) against r²SCAN+rVV10": {"on_each_member's_sign": {"agree": 2, "disagree": 0}, "on_each_pair's_order": {"agree": 1, "disagree": 0}, "mean_difference": 0.045, "mean_absolute_difference_as_percent_of_the_mean_size": 4.5, "mean_absolute_difference_in_changes_between_members_as_percent_of_their_mean_size": 4.8}, "rev-vdW-DF2 against r²SCAN+rVV10": {"on_each_member's_sign": {"agree": 2, "disagree": 0}, "on_each_pair's_order": {"agree": 1, "disagree": 0}, "mean_difference": -0.015, "mean_absolute_difference_as_percent_of_the_mean_size": 1.5, "mean_absolute_difference_in_changes_between_members_as_percent_of_their_mean_size": 14.3}, "ωB97M-V against r²SCAN+rVV10": {"on_each_member's_sign": {"agree": 2, "disagree": 0}, "on_each_pair's_order": {"agree": 1, "disagree": 0}, "mean_difference": 0.255, "mean_absolute_difference_as_percent_of_the_mean_size": 25.4, "mean_absolute_difference_in_changes_between_members_as_percent_of_their_mean_size": 4.8}, "RPBE against r²SCAN+rVV10": {"on_each_member's_sign": {"agree": 2, "disagree": 0}, "on_each_pair's_order": {"agree": 1, "disagree": 0}, "mean_difference": 0.105, "mean_absolute_difference_as_percent_of_the_mean_size": 10.4, "mean_absolute_difference_in_changes_between_members_as_percent_of_their_mean_size": 33.3}}}, {"quantity": "the saddle's energy from the gas, in eV", "methods_and_checks": ["Plane-wave PAW DFT on slabs in the DFT code, with no zero-point terms. A learned potential proposed the structures, r²SCAN+rVV10 converged them, and any other method is a single point on those. This sort of step hasn't been checked against measurements. Where 17 of our saddles' energies from the gas were set against experiments, mostly for small molecules on silicon and metals, r²SCAN+rVV10 was off by 0.38 eV on average (70% of their mean size), and too low in 16. On the same structures the error was 0.30 eV (55%) in rev-vdW-DF2, 0.28 eV (51%) in RPBE. RPBE has no dispersion term, so can put a state that dispersion binds, as it does a large adsorbed molecule, far too high. The methods' agreement is therefore also counted without it."], "members": [{"member": "GaAs, at a surface Ga atom", "r²SCAN+rVV10": 0.2, "HSE06-D3(BJ)": 0.02, "rev-vdW-DF2": 0.34, "RPBE": 1.17, "ωB97M-V": 0.42}, {"member": "InP, at a surface In atom", "r²SCAN+rVV10": 0.06, "HSE06-D3(BJ)": -0.08, "rev-vdW-DF2": 0.2, "RPBE": 1.02, "ωB97M-V": 0.27}], "agreement": {"margin": 0.03, "all methods but RPBE": {"on_each_member's_sign": {"agree": 0, "disagree": 1, "too_close_to_tell": 1}, "on_each_pair's_order": {"agree": 1, "disagree": 0}}, "all methods": {"on_each_member's_sign": {"agree": 0, "disagree": 1, "too_close_to_tell": 1}, "on_each_pair's_order": {"agree": 1, "disagree": 0}}, "HSE06-D3(BJ) against r²SCAN+rVV10": {"on_each_member's_sign": {"agree": 0, "disagree": 1, "too_close_to_tell": 1}, "on_each_pair's_order": {"agree": 1, "disagree": 0}, "mean_difference": -0.16, "mean_absolute_difference_as_percent_of_the_mean_size": 123.1, "mean_absolute_difference_in_changes_between_members_as_percent_of_their_mean_size": 28.6}, "rev-vdW-DF2 against r²SCAN+rVV10": {"on_each_member's_sign": {"agree": 2, "disagree": 0}, "on_each_pair's_order": {"agree": 1, "disagree": 0}, "mean_difference": 0.14, "mean_absolute_difference_as_percent_of_the_mean_size": 107.7, "mean_absolute_difference_in_changes_between_members_as_percent_of_their_mean_size": 0.0}, "ωB97M-V against r²SCAN+rVV10": {"on_each_member's_sign": {"agree": 2, "disagree": 0}, "on_each_pair's_order": {"agree": 1, "disagree": 0}, "mean_difference": 0.215, "mean_absolute_difference_as_percent_of_the_mean_size": 165.4, "mean_absolute_difference_in_changes_between_members_as_percent_of_their_mean_size": 7.1}, "RPBE against r²SCAN+rVV10": {"on_each_member's_sign": {"agree": 2, "disagree": 0}, "on_each_pair's_order": {"agree": 1, "disagree": 0}, "mean_difference": 0.965, "mean_absolute_difference_as_percent_of_the_mean_size": 742.3, "mean_absolute_difference_in_changes_between_members_as_percent_of_their_mean_size": 7.1}}}, {"quantity": "the adsorption energy, in eV", "methods_and_checks": ["Plane-wave PAW DFT on slabs in the DFT code, with no zero-point terms. A learned potential proposed the structures, r²SCAN+rVV10 converged them, and any other method is a single point on those. This sort of step hasn't been checked against measurements. Where 17 of our saddles' energies from the gas were set against experiments, mostly for small molecules on silicon and metals, r²SCAN+rVV10 was off by 0.38 eV on average (70% of their mean size), and too low in 16. On the same structures the error was 0.30 eV (55%) in rev-vdW-DF2, 0.28 eV (51%) in RPBE. RPBE has no dispersion term, so can put a state that dispersion binds, as it does a large adsorbed molecule, far too high. The methods' agreement is therefore also counted without it."], "members": [{"member": "GaAs, at a surface Ga atom", "r²SCAN+rVV10": -0.91, "HSE06-D3(BJ)": -1.13, "rev-vdW-DF2": -0.73, "RPBE": -0.01, "ωB97M-V": -0.93}, {"member": "InP, at a surface In atom", "r²SCAN+rVV10": -0.84, "HSE06-D3(BJ)": -1.04, "rev-vdW-DF2": -0.7, "RPBE": -0.02, "ωB97M-V": -0.89}], "agreement": {"margin": 0.03, "all methods but RPBE": {"on_each_member's_sign": {"agree": 2, "disagree": 0}, "on_each_pair's_order": {"agree": 0, "disagree": 0, "too_close_to_tell": 1}}, "all methods": {"on_each_member's_sign": {"agree": 0, "disagree": 0, "too_close_to_tell": 2}, "on_each_pair's_order": {"agree": 0, "disagree": 0, "too_close_to_tell": 1}}, "HSE06-D3(BJ) against r²SCAN+rVV10": {"on_each_member's_sign": {"agree": 2, "disagree": 0}, "on_each_pair's_order": {"agree": 1, "disagree": 0}, "mean_difference": -0.21, "mean_absolute_difference_as_percent_of_the_mean_size": 24.0, "mean_absolute_difference_in_changes_between_members_as_percent_of_their_mean_size": 28.6}, "rev-vdW-DF2 against r²SCAN+rVV10": {"on_each_member's_sign": {"agree": 2, "disagree": 0}, "on_each_pair's_order": {"agree": 0, "disagree": 0, "too_close_to_tell": 1}, "mean_difference": 0.16, "mean_absolute_difference_as_percent_of_the_mean_size": 18.3, "mean_absolute_difference_in_changes_between_members_as_percent_of_their_mean_size": 57.1}, "ωB97M-V against r²SCAN+rVV10": {"on_each_member's_sign": {"agree": 2, "disagree": 0}, "on_each_pair's_order": {"agree": 1, "disagree": 0}, "mean_difference": -0.035, "mean_absolute_difference_as_percent_of_the_mean_size": 4.0, "mean_absolute_difference_in_changes_between_members_as_percent_of_their_mean_size": 42.9}, "RPBE against r²SCAN+rVV10": {"on_each_member's_sign": {"agree": 0, "disagree": 0, "too_close_to_tell": 2}, "on_each_pair's_order": {"agree": 0, "disagree": 0, "too_close_to_tell": 1}, "mean_difference": 0.86, "mean_absolute_difference_as_percent_of_the_mean_size": 98.3, "mean_absolute_difference_in_changes_between_members_as_percent_of_their_mean_size": 114.3}}}, {"quantity": "the reaction energy, in eV", "methods_and_checks": ["Plane-wave PAW DFT on slabs in the DFT code, with no zero-point terms. A learned potential proposed the structures, r²SCAN+rVV10 converged them, and any other method is a single point on those. This sort of step hasn't been checked against measurements. Where 17 of our saddles' energies from the gas were set against experiments, mostly for small molecules on silicon and metals, r²SCAN+rVV10 was off by 0.38 eV on average (70% of their mean size), and too low in 16. On the same structures the error was 0.30 eV (55%) in rev-vdW-DF2, 0.28 eV (51%) in RPBE. RPBE has no dispersion term, so can put a state that dispersion binds, as it does a large adsorbed molecule, far too high. The methods' agreement is therefore also counted without it."], "members": [{"member": "GaAs, at a surface Ga atom", "r²SCAN+rVV10": -1.03, "HSE06-D3(BJ)": -1.19, "rev-vdW-DF2": -1.01, "RPBE": -0.64, "ωB97M-V": -1.01}, {"member": "InP, at a surface In atom", "r²SCAN+rVV10": -1.24, "HSE06-D3(BJ)": -1.38, "rev-vdW-DF2": -1.2, "RPBE": -0.83, "ωB97M-V": -1.22}], "agreement": {"margin": 0.03, "all methods but RPBE": {"on_each_member's_sign": {"agree": 2, "disagree": 0}, "on_each_pair's_order": {"agree": 1, "disagree": 0}}, "all methods": {"on_each_member's_sign": {"agree": 2, "disagree": 0}, "on_each_pair's_order": {"agree": 1, "disagree": 0}}, "HSE06-D3(BJ) against r²SCAN+rVV10": {"on_each_member's_sign": {"agree": 2, "disagree": 0}, "on_each_pair's_order": {"agree": 1, "disagree": 0}, "mean_difference": -0.15, "mean_absolute_difference_as_percent_of_the_mean_size": 13.2, "mean_absolute_difference_in_changes_between_members_as_percent_of_their_mean_size": 9.5}, "rev-vdW-DF2 against r²SCAN+rVV10": {"on_each_member's_sign": {"agree": 2, "disagree": 0}, "on_each_pair's_order": {"agree": 1, "disagree": 0}, "mean_difference": 0.03, "mean_absolute_difference_as_percent_of_the_mean_size": 2.6, "mean_absolute_difference_in_changes_between_members_as_percent_of_their_mean_size": 9.5}, "ωB97M-V against r²SCAN+rVV10": {"on_each_member's_sign": {"agree": 2, "disagree": 0}, "on_each_pair's_order": {"agree": 1, "disagree": 0}, "mean_difference": 0.02, "mean_absolute_difference_as_percent_of_the_mean_size": 1.8, "mean_absolute_difference_in_changes_between_members_as_percent_of_their_mean_size": 0.0}, "RPBE against r²SCAN+rVV10": {"on_each_member's_sign": {"agree": 2, "disagree": 0}, "on_each_pair's_order": {"agree": 1, "disagree": 0}, "mean_difference": 0.4, "mean_absolute_difference_as_percent_of_the_mean_size": 35.2, "mean_absolute_difference_in_changes_between_members_as_percent_of_their_mean_size": 9.5}}}]}